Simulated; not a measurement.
{"formula": "Mn3Rh13", "space_group": "Amm2", "property": "orbital make-up of the electronic states", "method": {"name": "r²SCAN, with Löwdin's projections of the states", "program": "our DFT code", "known_error": "In our tests on 61 crystals, our DFT code and VASP agreed within 0.05 eV on a centre and 1 point on a share nine times in ten, but another choice of orbitals often changes a share by 10 to 60% of itself, and typically moves a centre by 0.1 eV, or by 0.3 for an early metal's d and 0.7 for a metal's p."}, "notes": ["Our DFT code projects the states on free atoms' orbitals, made orthogonal by Löwdin's method, and our own script averages over energy, so counts and shares are approximate.", "A shell's centre is the mean energy of the middle 80% of its filled states, over all its element's atoms, and its marks are the means around their 10% and 90% points. Its count includes its share of the bonds, so a formally empty shell has one too.", "Energies are from the Fermi level, and states are counted down to −12 eV. A shell may have gaps between its marks, so its centre is a mean and needn't be a level. Weight in a distant band can pull a mark far out, and the centre too.", "Densities of states are of both spins, and are converged to about 5%, except beside narrow peaks and in dips. Those at the Fermi level are averaged over about 0.1 eV, so beside a steep edge they take in its tail.", "The rest of the states lies in shells that aren't named, such as most elements' outer s, or in no orbital, as between the atoms. Most metals' empty p shells aren't projected on, so their neighbours' counts and shares take in part of that weight.", "The remaining notes are on the crystal's structure and ground state.", "r²SCAN can give a metal moments that are too large, or that the real one lacks, and can choose the wrong order."], "values": {"filled_shells": {"Mn 3d": {"electrons_per_atom": 5.5, "centre_eV": -3.08, "lower_mark_eV": -5.0, "upper_mark_eV": -1.1}, "Rh 4d": {"electrons_per_atom": 8.2, "centre_eV": -3.01, "lower_mark_eV": -5.3, "upper_mark_eV": -0.7}}, "states_at_the_fermi_level_per_eV_per_atom": 1.19, "mean_states_per_eV_per_atom_in_ranges_from_the_fermi_level": {"−1.5 to 0 eV": 1.23, "−0.3 to 0 eV": 1.04, "0 to 0.3 eV": 1.27, "0 to 1.5 eV": 0.84}, "shares_at_the_fermi_level_percent": {"Rh 4d": 86, "Mn 3d": 9, "the rest": 6}, "states_at_the_fermi_level_per_eV_per_atom_of_its_element": {"Mn 3d": 0.55, "Rh 4d": 1.26}}, "structure": {"cell": {"a": 7.634, "b": 7.553, "c": 7.619}, "sites": [["Mn", "2a", 0, 0, 0], ["Mn", "4c", 0.2516, 0, 0.2551], ["Rh", "2a", 0, 0, 0.5066], ["Rh", "2b", 0.5, 0, 0.0015], ["Rh", "2b", 0.5, 0, 0.5035], ["Rh", "4c", 0.2497, 0, 0.7535], ["Rh", "4d", 0, 0.2484, 0.2525], ["Rh", "4e", 0.5, 0.2502, 0.2541], ["Rh", "8f", 0.2505, 0.2498, 0.0036]], "relaxed_in": "r²SCAN", "starting_structure": "a calculated one from the Alexandria database"}, "ground_state": {"method": "r²SCAN", "program": "our DFT code", "energy_above_hull_meV_per_atom": 22, "magnetic_order": "antiferromagnetic"}, "notes_on_the_results": {"notes": ["Within 1.5 eV of the Fermi level the density of states, per eV and atom and averaged over about 0.1 eV, is highest (1.44) at −1.35 eV. Within 1.5 eV of the Fermi level it is lowest (0.41) at +1.30 eV."]}, "run_times": {"this_property": ["Our DFT code, r²SCAN single point with density of states (32 atoms, 147 k-points, 720-point k-mesh for the density of states, spin-polarised): 12 min on 16 vCPUs (AMD EPYC)."]}}